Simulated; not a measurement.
{"formula": "Ba2Se3S", "space_group": "P1", "property": "Seebeck coefficient against doping and temperature", "of": {"carriers": "electrons"}, "method": {"name": "Boltzmann equation at a constant relaxation time, on r²SCAN's bands with spin–orbit coupling and without rVV10", "program": "The DFT code and BoltzTraP2 26.3.1", "known_error": "In our only tests with gaps over 1 eV in r²SCAN, on three oxides and TiCoSb, whose gaps reach 2.2 eV, it fell short of all 14 measured coefficients, typically by a third. Our checks add no k-points between the lines that a note describes, so a value can occasionally be off by several times what they show, above all where many bands cross near an edge, as in a supercell."}, "notes": ["Each mass is that of one parabolic band with as many electrons and the same conductivity or Seebeck coefficient. Those are of the electrons alone, and count the undoped crystal's own among them.", "While one sign of carrier conducts, the coefficient depends on how the relaxation time changes with energy, and not on its length. The second set of values has scattering in proportion to the density of states, which in doped crystals missed measurements by more, nearly always falling short, and sometimes had the wrong sign.", "The highest power factor is sought among the dopings of 10¹⁷ to 10²¹ per cm³ that give the coefficient the carriers' own sign, and leave the Fermi level within 0.5 eV of the gap.", "Doping only moves the Fermi level in the static crystal's bands, which is crude at 10²¹ per cm³. Phonon drag and polarons are left out, and whether the crystal can be so doped or so heated isn't calculated.", "The remaining notes are on the crystal's structure and ground state.", "The gap in r²SCAN+rVV10 is typically 20 to 30% too narrow, by our tests."], "caution": "Some of these results are doubtful; see the notes after them.", "structure": {"cell": {"a": 4.877, "b": 5.402, "c": 8.501, "alpha": 85.95, "beta": 73.9, "gamma": 63.67}, "sites": [["Ba", "1a", 0, 0, 0], ["Ba", "1a", 0.2397, 0.4988, 0.4918], ["Se", "1a", 0.6194, 0.0321, 0.7171], ["Se", "1a", 0.6194, 0.4638, 0.7746], ["Se", "1a", 0.839, 0.5493, 0.2227], ["S", "1a", 0.3908, 0.9561, 0.2679]], "relaxed_in": "r²SCAN+rVV10", "starting_structure": "a calculated one from the Open Quantum Materials Database"}, "values": {"net_doping_per_cm3": [1e+18, 1e+19, 1e+20, 1e+21], "seebeck_coefficient_microvolt_per_K": {"300 K": [-608, -410, -215, -34], "600 K": [-665, -467, -268, -77], "900 K": [-655, -499, -301, -108]}, "seebeck_coefficient_with_scattering_by_density_of_states_microvolt_per_K": {"300 K": [-591, -394, -211, -14], "600 K": [-664, -466, -268, -51], "900 K": [-654, -491, -292, -90]}, "seebeck_coefficient_by_axis_microvolt_per_K": {"best conducting": {"300 K": [-609, -411, -216, -30], "600 K": [-663, -464, -265, -67], "900 K": [-657, -492, -294, -97]}, "second": {"300 K": [-592, -394, -204, -251], "600 K": [-852, -654, -464, -238], "900 K": [-646, -675, -477, -225]}, "third": {"300 K": [-557, -357, -155, -35], "600 K": [-606, -408, -209, -52], "900 K": [-267, -437, -246, -68]}}, "conductivity_over_relaxation_time_1e18_per_ohm_m_s": {"300 K": [0.11, 1.1, 11, 94], "600 K": [0.1, 1.0, 10, 90], "900 K": [0.11, 0.95, 9.4, 85]}, "conductivity_over_relaxation_time_by_axis_1e18_per_ohm_m_s": {"best conducting": {"300 K": [0.32, 3.2, 31, 280], "600 K": [0.3, 3.0, 30, 250], "900 K": [0.32, 2.7, 27, 230]}, "second": {"300 K": [0.0026, 0.026, 0.25, 5.7], "600 K": [0.0047, 0.047, 0.5, 15], "900 K": [0.014, 0.11, 1.2, 22]}, "third": {"300 K": [0.002, 0.02, 0.17, 0.44], "600 K": [0.0012, 0.012, 0.11, 0.5], "900 K": [0.0013, 0.0085, 0.079, 0.47]}}, "undoped_seebeck_coefficient_microvolt_per_K": {"600 K": -778, "900 K": -567}, "undoped_seebeck_coefficient_with_scattering_by_density_of_states_microvolt_per_K": {"600 K": -797, "900 K": -606}, "undoped_seebeck_coefficient_by_axis_microvolt_per_K": {"best conducting": {"600 K": -859, "900 K": -614}, "second": {"600 K": 486, "900 K": null}, "third": {"600 K": 316, "900 K": 344}}, "undoped_conductivity_over_relaxation_time_1e18_per_ohm_m_s": {"600 K": 0.00085, "900 K": 0.046}, "undoped_conductivity_over_relaxation_time_by_axis_1e18_per_ohm_m_s": {"best conducting": {"600 K": 0.0024, "900 K": 0.13}, "second": {"600 K": 0.00013, "900 K": 0.0095}, "third": {"600 K": 2.5e-05, "900 K": 0.0012}}, "undoped_carriers_of_each_sign_per_cm3": {"600 K": 7200000000000000.0, "900 K": 4.2e+17}, "fermi_level_above_the_conduction_band_bottom_eV": {"300 K": [-0.12, -0.06, 0.01, 0.17], "600 K": [-0.29, -0.17, -0.04, 0.16], "900 K": [-0.46, -0.29, -0.11, 0.15]}, "conductivity_mass_in_electron_masses": {"300 K": [0.26, 0.26, 0.27, 0.3], "600 K": [0.28, 0.28, 0.28, 0.31], "900 K": [0.3, 0.3, 0.3, 0.33]}, "seebeck_mass_in_electron_masses": {"300 K": [2.4, 2.4, 2.4, 1.1], "600 K": [1.9, 1.9, 1.8, 1.3], "900 K": [1.6, 1.6, 1.6, 1.3]}, "highest_power_factor_over_relaxation_time_1e10_W_per_m_K2_s": {"300 K": 53, "600 K": 89, "900 K": 120}, "doping_at_that_power_factor_per_cm3": {"300 K": 2e+20, "600 K": 3e+20, "900 K": 4e+20}, "seebeck_coefficient_at_that_power_factor_microvolt_per_K": {"300 K": -165, "600 K": -179, "900 K": -179}, "gap_of_these_bands_eV": 1.08}, "ground_state": {"method": "r²SCAN+rVV10", "program": "dft", "energy_above_hull_meV_per_atom": 24, "magnetic_order": "none"}, "notes_on_the_results": {"notes": ["The undoped crystal's own electrons and holes change the coefficient by 10 μV/K or more up to 10¹⁸ per cm³ at 900 K, and the second set's often at heavier doping and lower temperature too. Those values hang on the gap, and on giving electrons and holes the same relaxation time. r²SCAN usually makes a gap too narrow. HSE06 gives these bands a gap of 1.67 eV.", "The bands have a gap of 1.08 eV, against a gap of 1.12 eV without spin–orbit coupling.", "Within 0.3 eV of their bottom, the conduction bands have minima at the zone-boundary point k = (0.5, 0.5, 0.5) (one valley), at the zone-boundary point k = (0, 0.5, −0.5) (one valley, 0.03 eV higher), at a point near k = (0.2, −0.29, 0.08) (2 valleys, in one spin–orbit branch, 0.20 eV higher), at the zone-boundary point k = (0.5, 0, 0) (one valley, 0.21 eV higher) and further off at other points. Here k is in the reciprocal axes of the conventional cell. Valleys with a barrier of under 15 meV between them count as one. Where the coupling parts the spins, a valley that is named for a point may lie beside it. Where two bands cross, the interpolation can make the crossing look like a valley.", "The sums count the calculated bands' states within 1.2 eV of the band edges, with BoltzTraP2's limit on the Fermi function's argument (fd._FD_XMAX) set to 60. For the second set, our script finds the mean squared velocity at each energy in bins of 0.005 meV, on up to eight randomly shifted k-meshes.", "BoltzTraP2 interpolated the bands from 1,547 k-points that symmetry leaves distinct, and misses further points near the edges by about 1 meV. The crystal's lattice planes lie up to 8.2 Å apart, so each k-point near a band edge was put on a line of 16 across the zone, at right angles to those planes. As a check, the sums were repeated with lines of half as many, and with a Fourier series that is smoother from one line to the next, each time with other random shifts. That changes the given tables of Seebeck coefficients and conductivities by 5% or less, with a coefficient's size taken as at least 86 μV/K and at most 500. Any that it changes by over 5%, or doesn't give, is null, as is an axis's coefficient wherever its conductivity is. So is any mass or power factor that rests on one, or itself changes by over 10%, or whose best doping isn't settled.", "The undoped values hang on the gap, and the coefficient above all on the assumption that electrons and holes have the same relaxation time. At 600 K they hold only for a perfect crystal, since a real one's defects can outnumber so few carriers. At 300 K so few carriers cross the gap that they aren't given.", "The values without an axis are for grains of all orientations side by side. In so low a symmetry the axes are the conductivity's principal ones, which are found anew at each doping and temperature. It can conduct under 5% as well along the second and along the third as it does at best, so the coefficient there is of little use, and a few carriers of the other sign can set it."]}, "run_times": {"this_property": ["r²SCAN single point, 2 runs (6 atoms): 14 s (60 k-points) and 39 s (224 k-points) on 4 vCPUs (AMD EPYC).", "r²SCAN single point with band energies (6 atoms, 60 k-points, bands at 192 k-points): 17 s on 16 vCPUs (AMD EPYC).", "r²SCAN single point with band energies, 2 runs (6 atoms, 60 k-points): 16 s (bands at 15 k-points) and 19 s (bands at 52 k-points) on 4 vCPUs (AMD EPYC).", "r²SCAN+SOC single point with band energies, 3 runs (6 atoms, 60 k-points): from 34 s (bands at 114 k-points) to 2.0 min (bands at 300 k-points) on 16 vCPUs (Intel Xeon), summing to 3.5 min.", "r²SCAN+SOC single point with band energies, 4 runs (6 atoms, 60 k-points): from 3.0 min (bands at 226 k-points) to 3.6 min (bands at 225 k-points) on 4 vCPUs (Intel Xeon), summing to 13 min.", "BoltzTraP2, band interpolation and Boltzmann transport, 3 runs (6 atoms, 12 bands): from 28 s (1,091 irreducible k-points) to 38 s (1,547 irreducible k-points) on 4 vCPUs (AMD EPYC), summing to 97 s.", "BoltzTraP2, band interpolation and search for valleys (6 atoms, 12 bands, 651 irreducible k-points): 6 s on 4 vCPUs (AMD EPYC).", "Together these used 2.1 vCPU-hours."]}}